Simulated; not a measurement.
{"formula": "Ag2HgSnS4", "space_group": "Pmn2_1", "property": "surface energy and band edges", "of": {"face": "(1 1 0)", "termination": "HgS, with AgS at 0.35 Å beneath it as cut"}, "method": {"name": "r²SCAN+rVV10 on a slab", "program": "dft"}, "notes": ["The cut breaks 5.5 Ag–S (2.54 Å) and 2.7 Hg–S (2.58 Å) bonds per nm², for the two new faces together.", "The slab is bare and stoichiometric. A learned potential (PET-OMat) chose its cut and starting positions, from which r²SCAN+rVV10 relaxed it.", "The values leave out spin–orbit coupling.", "The remaining notes are on the crystal's structure and ground state.", "r²SCAN+rVV10 puts Cu's and Ag's filled d levels too high, so such a compound's gap is typically 0.6 to 1.1 eV too narrow, and can close."], "caution": "Some of these results are doubtful; see the notes after them.", "values": {"surface_energy_J_per_m2": null, "ionisation_energy_eV": null, "electron_affinity_eV": null}, "structure": {"cell": {"a": 8.003, "b": 7.174, "c": 6.772}, "sites": [["Ag", "4b", 0.2545, 0.1692, 0], ["Hg", "2a", 0, 0.647, 0.0154], ["Sn", "2a", 0, 0.3323, 0.5142], ["S", "2a", 0, 0.3208, 0.158], ["S", "2a", 0, 0.6474, 0.6361], ["S", "4b", 0.243, 0.1636, 0.6296]], "relaxed_in": "r²SCAN+rVV10", "starting_structure": "a calculated one from the Materials Project", "slab": {"atoms": 32, "thickness_A": 10.7, "surface_cell": {"a": 6.77, "b": 10.75, "gamma": 90.0}}}, "ground_state": {"method": "r²SCAN+rVV10", "program": "dft", "energy_above_hull_meV_per_atom": 17, "magnetic_order": "none"}, "notes_on_the_results": {"notes": ["More than 3.5 Å below the face, neighbouring atoms move 0.5 Å against each other as the slab relaxes, so it may no longer be a piece of this crystal. So its figures are unreliable, and none is given as a value."], "on_the_method": {"known_error": "None applies, since it gives no value."}}, "run_times": {"this_property": ["The learned potential PET-OMat, first guess at the structure, which DFT may not use (16 atoms): 8 s on 4 vCPUs (Intel Xeon).", "The learned potential PET-OMat, screening and relaxations of candidate slabs, 3 runs (at most 128 atoms): from 52 s (1 face) to 9.4 min (14 faces) on 16 vCPUs, summing to 12 min.", "r²SCAN+rVV10 relaxation in a fixed cell, 4 runs (cell with vacuum): from 46 s (48 atoms, 12 k-points, 6 steps) to 1.8 min (64 atoms, 8 k-points, 7 steps) on 16 vCPUs, summing to 4.8 min.", "r²SCAN+rVV10 single point, 5 runs: from 23 s (16 atoms, 110 k-points) to 96 s (32 atoms, 20 k-points, cell with vacuum) on 4 vCPUs, summing to 4.1 min.", "r²SCAN+rVV10 single point, 3 runs (cell with vacuum): from 26 s (32 atoms, 15 k-points) to 49 s (64 atoms, 10 k-points) on 16 vCPUs (AMD EPYC), summing to 1.9 min.", "r²SCAN+rVV10 single point with band energies (48 atoms, 20 k-points, bands at 16 k-points, cell with vacuum): 76 s on 16 vCPUs (AMD EPYC).", "r²SCAN+rVV10 single point with band energies (16 atoms, 54 k-points, bands at 1 k-point): 23 s on 4 vCPUs (AMD EPYC).", "HSE06 single point, 2 runs: 35 s (16 atoms, 54 k-points) and 74 s (32 atoms, 6 k-points, cell with vacuum) on 16 vCPUs (AMD EPYC).", "Together these used 6.1 vCPU-hours.", "These runs were for 3 cuts of its faces together."]}}